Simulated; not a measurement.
{"material": "ScPtGe", "space_group": "Pnma (62)", "method": "Plane-wave PAW DFT in our DFT code, on a perfect, fully ordered crystal, which may really be disordered, or stable only at another pressure or temperature. The main method, r²SCAN, relaxed it at 0 K within its space group, and searched its primitive cell for a lower electronic or magnetic state. Its Fermi surface is in r²SCAN, PBEsol, LAK (the meta-GGA of Lebeda, Aschebrock and Kümmel), HSE06 and r²SCAN with spin–orbit coupling, all from that structure and any moments, with no further search. Spin–orbit coupling is left out unless it's named. The interpolated bands were cut into sheets at a row of energies, for a thermal mean at 295 K, and Chambers's formula was summed over the electrons' semiclassical orbits on them, without magnetic breakdown. Except in any section on phonons, the scattering isn't calculated. Every state is assumed to have either the same mean free path λ or the same relaxation time, whose size then cancels from the weak-field Hall coefficient. In r²SCAN, PBEsol, LAK, HSE06 and r²SCAN with spin–orbit coupling the sheets are the program's coarser ones, since the run with the usual ones failed. The Hall tensors for assumed scattering in r²SCAN, PBEsol, LAK, HSE06 and r²SCAN with spin–orbit coupling, at 295 K, and any bands' parts of them, come instead from further runs, in which our own code summed the weak-field limit of Chambers's formula over the sheets' triangles, with no orbits. Those sheets were cut at the usual accuracy, though in PBEsol, LAK, HSE06 and r²SCAN with spin–orbit coupling without the program's optional refinement.", "definitions": "The Hall tensor R is that of E = (R B) × J, and is negative for electrons. Its mean is a third of its trace. The Hall density is 1/|eR|, from that mean, and counts the carriers only for a single round pocket. ρλ is the resistivity times an equal path, and its mean is that of the mean conductivity. The Hall mobility is the size of the mean R over the mean resistivity, so in an anisotropic metal it mixes directions. It's left out where the anisotropy is extreme, or puts it above the mobility for every choice of axes. The ballistic conductance is per area of the named plane. x lies along a, y in the plane of a and b, and z at right angles to both.", "tests": "Our tests, as shares of a Hall tensor's largest component (or of 0.5e-10 m³/C, if that is more), for assumed scattering: in the main method, finer meshes and sheets moved about 4,000 metals' tensors at 0 K by a median 0.3%, about one in 100 by over 10%, and the worst by 56%. Our own sum over the triangles stands in for the orbits where the usual sheets failed, where ρλ differs over tenfold between directions, or where the tensors at 0 and 295 K lie very far apart. In PBEsol, VASP with BoltzTraP2 repeated 131 cells of up to 8 atoms within a median 2.5% for equal paths and 5% for equal times, though a tenth were over about 20% off, and the worst 73%. The finer settings moved the mean transverse magnetoresistance at 100 T nm by a median 0.3% of itself and up to 20%, where it's over 0.001%. HSE06's k-mesh is twice as coarse as the others', and neither it nor the phonons' meshes were tested.", "lab_check": "Our Hall coefficients missed their lab check, which was fixed beforehand for equal paths. In 15 nonmagnetic compounds at room temperature, two of them silicides and none an aluminide, the main method's differed from the measured ones by a median 59%, with one sign wrong, and 5 of 14 elements' signs were wrong too. For equal times the compounds' differed by 57%, with no sign wrong. With the phonons' own scattering they differed by 39%, with no sign wrong, in the 14 that gave a value. Most of the measurements are of films or were read off figures, and three doubtful ones were left out. Other studies of three of our worst misses, which we looked for only afterwards, differ from those used by up to tenfold and lie nearer to ours, so these figures may overstate our errors up to twofold.", "series": ["Crystals in Pnma with 4 Ge, 4 Pt and 4 X in the primitive cell: Hall coefficients", "Crystals in Pnma with 4 Ge, 4 Sc and 4 X in the primitive cell: Hall coefficients", "Crystals in Pnma with 4 Pt, 4 Sc and 4 X in the primitive cell: Hall coefficients"], "doubts": ["Some of these results are doubtful; see the notes after them."], "with_the_phonons'_scattering": "Its phonons weren't calculated, so its stability is unchecked too.", "Hall_coefficient_at_295_K_for_assumed_scattering_1e-10_m3_C": {"r²SCAN": {"equal_mean_free_paths": {"field along a": 3.3, "field along b": 2.16, "field along c": 1.95, "mean": 2.47}, "equal_relaxation_times": {"field along a": 7.2, "field along b": 2.26, "field along c": 2.65, "mean": 4.04}}, "PBEsol": {"equal_mean_free_paths": {"field along a": 3.11, "field along b": 1.64, "field along c": 2.12, "mean": 2.29}, "equal_relaxation_times": {"field along a": 7.05, "field along b": 1.61, "field along c": 2.84, "mean": 3.83}}, "LAK": {"equal_mean_free_paths": {"field along a": 3.41, "field along b": 2.36, "field along c": 1.95, "mean": 2.57}, "equal_relaxation_times": {"field along a": 7.2, "field along b": 2.31, "field along c": 2.58, "mean": 4.03}}, "HSE06": {"equal_mean_free_paths": {"field along a": 3.52, "field along b": 2.93, "field along c": 1.59, "mean": 2.68}, "equal_relaxation_times": {"field along a": 7.04, "field along b": 2.43, "field along c": 2.31, "mean": 3.93}}, "r²SCAN with spin–orbit coupling": {"equal_mean_free_paths": {"field along a": 3.34, "field along b": 2.83, "field along c": 1.43, "mean": 2.53}, "equal_relaxation_times": {"field along a": 7.11, "field along b": 1.37, "field along c": 2.43, "mean": 3.64}}}, "its_mean_for_equal_paths": {"sign": "All 5 methods with a value have it positive, though they share that assumption.", "range_across_methods_1e-10_m3_C": 0.39, "as_percent_of_their_mean_size": 16.0}, "from_that_mean": {"r²SCAN": {"sign": "as of holes", "Hall_density_1e22_per_cm3": 2.53, "Hall_density_per_atom": 0.439, "Hall_mobility_for_each_nm_of_path_cm2_V_s": 1.4}, "PBEsol": {"sign": "as of holes", "Hall_density_1e22_per_cm3": 2.73, "Hall_density_per_atom": 0.473, "Hall_mobility_for_each_nm_of_path_cm2_V_s": 1.33}, "LAK": {"sign": "as of holes", "Hall_density_1e22_per_cm3": 2.43, "Hall_density_per_atom": 0.421, "Hall_mobility_for_each_nm_of_path_cm2_V_s": 1.44}, "HSE06": {"sign": "as of holes", "Hall_density_1e22_per_cm3": 2.33, "Hall_density_per_atom": 0.404, "Hall_mobility_for_each_nm_of_path_cm2_V_s": 1.48}, "r²SCAN with spin–orbit coupling": {"sign": "as of holes", "Hall_density_1e22_per_cm3": 2.46, "Hall_density_per_atom": 0.428, "Hall_mobility_for_each_nm_of_path_cm2_V_s": 1.33}}, "by_band_in_r²SCAN_for_equal_paths": {"about": "The bands near the Fermi level, upwards in energy, but for those with next to no part. Two that a screw axis sticks together on a face of the zone count as one.", "bands": [{"percent_of_the_conductivity": 10.0, "part_of_the_mean_Hall_coefficient_1e-10_m3_C": 1.94}, {"percent_of_the_conductivity": 44.6, "part_of_the_mean_Hall_coefficient_1e-10_m3_C": 1.43}, {"percent_of_the_conductivity": 45.4, "part_of_the_mean_Hall_coefficient_1e-10_m3_C": -0.902}]}, "magnetoresistance": {"about": "The rise of the resistivity in a field, in % and to no finer than 0.001, for equal paths. It depends only on the field times the path. A mean is over fields and currents along x, y and z. These values have no lab check.", "transverse_mean": {"r²SCAN": {"100 T nm": 2.2, "1000 T nm": 44.0}, "PBEsol": {"100 T nm": 2.3, "1000 T nm": 47.0}, "LAK": {"100 T nm": 2.1, "1000 T nm": 43.0}, "HSE06": {"100 T nm": 2.0, "1000 T nm": 40.0}, "r²SCAN with spin–orbit coupling": {"100 T nm": 3.0, "1000 T nm": 70.0}}, "longitudinal_mean": {"r²SCAN": {"100 T nm": 1.3, "1000 T nm": 23.0}, "PBEsol": {"100 T nm": 1.4, "1000 T nm": 25.0}, "LAK": {"100 T nm": 1.3, "1000 T nm": 23.0}, "HSE06": {"100 T nm": 1.2, "1000 T nm": 22.0}, "r²SCAN with spin–orbit coupling": {"100 T nm": 0.96, "1000 T nm": 16.0}}, "in_r²SCAN_at_100_T_nm": {"field along x": {"current along x": 1.7, "current along y": 0.41, "current along z": 3.3}, "field along y": {"current along x": 1.9, "current along y": 0.2, "current along z": 2.9}, "field along z": {"current along x": 3.6, "current along y": 0.85, "current along z": 2.1}}}, "Fermi_surface": {"r²SCAN": {"rho_lambda_1e-16_ohm_m2": {"along a": 20.9, "along b": 11.4, "along c": 29.0, "mean": 17.6}, "mean_speed_1e5_m_s": 5.68, "ballistic_conductance_1e15_S_m2": {"(001)": 0.298, "(100)": 0.388, "(010)": 0.564, "(110)": 0.508, "(101)": 0.359, "(011)": 0.52, "(111)": 0.481}}, "PBEsol": {"rho_lambda_1e-16_ohm_m2": {"along a": 19.1, "along b": 11.7, "along c": 27.6, "mean": 17.3}, "mean_speed_1e5_m_s": 5.26, "ballistic_conductance_1e15_S_m2": {"(001)": 0.311, "(100)": 0.414, "(010)": 0.558, "(110)": 0.51, "(101)": 0.38, "(011)": 0.516, "(111)": 0.484}}, "LAK": {"rho_lambda_1e-16_ohm_m2": {"along a": 21.4, "along b": 11.3, "along c": 30.0, "mean": 17.8}, "mean_speed_1e5_m_s": 5.79, "ballistic_conductance_1e15_S_m2": {"(001)": 0.29, "(100)": 0.38, "(010)": 0.564, "(110)": 0.506, "(101)": 0.352, "(011)": 0.519, "(111)": 0.479}}, "HSE06": {"rho_lambda_1e-16_ohm_m2": {"along a": 22.1, "along b": 11.3, "along c": 31.2, "mean": 18.1}, "mean_speed_1e5_m_s": 6.7, "ballistic_conductance_1e15_S_m2": {"(001)": 0.281, "(100)": 0.37, "(010)": 0.56, "(110)": 0.502, "(101)": 0.343, "(011)": 0.514, "(111)": 0.473}}, "r²SCAN with spin–orbit coupling": {"rho_lambda_1e-16_ohm_m2": {"along a": 24.3, "along b": 11.5, "along c": 34.7, "mean": 19.1}, "mean_speed_1e5_m_s": 5.18, "ballistic_conductance_1e15_S_m2": {"(001)": 0.261, "(100)": 0.336, "(010)": 0.547, "(110)": 0.485, "(101)": 0.316, "(011)": 0.495, "(111)": 0.455}}}, "at_0_K": {"Hall_coefficient_1e-10_m3_C": {"r²SCAN": {"equal_mean_free_paths": {"field along a": 3.09, "field along b": 2.33, "field along c": 1.06, "mean": 2.16}, "equal_relaxation_times": {"field along a": 7.18, "field along b": 2.24, "field along c": 2.4, "mean": 3.94}}}, "largest_change_of_a_component_with_finer_meshes_and_sheets_in_r²SCAN": {"equal_mean_free_paths": {"1e-10_m3_C": 0.007, "percent_of_the_largest_component": 0.2}, "equal_relaxation_times": {"1e-10_m3_C": 0.012, "percent_of_the_largest_component": 0.2}}}, "copper_calculated_likewise": {"Hall_coefficient_at_295_K_1e-10_m3_C": {"with_the_phonons'_scattering": {"r²SCAN": -0.399, "PBEsol": -0.389, "RPBE": -0.477}, "equal_mean_free_paths": {"r²SCAN": -0.357, "PBEsol": -0.358, "LAK": -0.35, "HSE06": -0.375}, "equal_relaxation_times": {"r²SCAN": -0.452, "PBEsol": -0.453, "LAK": -0.444, "HSE06": -0.472}}, "transverse_magnetoresistance_at_100_T_nm_percent": {"r²SCAN": 0.027, "PBEsol": 0.027, "LAK": 0.027, "HSE06": 0.028}}, "structure_in_r²SCAN": {"conventional_cell": {"lengths_A": [6.6398, 4.2196, 7.4352], "angles_deg": [90.0, 90.0, 90.0]}, "primitive_vectors_A": [[6.6398, 0.0, 0.0], [0.0, 4.2196, 0.0], [0.0, 0.0, 7.4352]], "fractional_sites": [["Sc", 0.0018, 0.25, 0.2036], ["Sc", 0.4982, 0.75, 0.7036], ["Sc", 0.9982, 0.75, 0.7964], ["Sc", 0.5018, 0.25, 0.2964], ["Pt", 0.2948, 0.25, 0.917], ["Pt", 0.2052, 0.75, 0.417], ["Pt", 0.7052, 0.75, 0.083], ["Pt", 0.7948, 0.25, 0.583], ["Ge", 0.1947, 0.25, 0.593], ["Ge", 0.3053, 0.75, 0.093], ["Ge", 0.8053, 0.75, 0.407], ["Ge", 0.6947, 0.25, 0.907]]}, "notes_on_the_results": {"doubts": ["In HSE06 the program warned of a possible lower state, with a gap or unpaired spins, though true metals can get that warning too. None was searched for.", "In r²SCAN its ρλ differs 2.5-fold between directions, so a polycrystal's Hall coefficient can lie far from this mean."]}, "run_times": ["r²SCAN relaxation of the crystal, with a search for lower electronic states, in our DFT code (12 atoms): 169 s on 32 vCPUs (AMD EPYC).", "r²SCAN Fermi sheets at 295 K, with their orbits in a magnetic field, in our DFT code, in which at least one calculation stopped for want of memory: 72 s on 16 vCPUs (AMD EPYC).", "r²SCAN Fermi sheets at 295 K, with their orbits in a magnetic field, in our DFT code (12 atoms): 82 s on 16 vCPUs (AMD EPYC 9755).", "r²SCAN Fermi sheets at 0 K, with their orbits in a magnetic field, in our DFT code, 2 runs (12 atoms): 78 to 213 s each on 16 vCPUs (AMD EPYC, Intel Xeon).", "PBEsol Fermi sheets at 295 K, with their orbits in a magnetic field, in our DFT code, in which at least one calculation stopped for want of memory: 191 s on 16 vCPUs (Intel Xeon).", "PBEsol Fermi sheets at 295 K, with their orbits in a magnetic field, in our DFT code (12 atoms): 49 s on 16 vCPUs (AMD EPYC).", "LAK Fermi sheets at 295 K, with their orbits in a magnetic field, in our DFT code, in which at least one calculation stopped for want of memory: 150 s on 16 vCPUs (Intel Xeon).", "LAK Fermi sheets at 295 K, with their orbits in a magnetic field, in our DFT code (12 atoms): 61 s on 16 vCPUs (Intel Xeon).", "HSE06 Fermi sheets at 295 K, with their orbits in a magnetic field, in our DFT code, in which at least one calculation stopped for want of memory: 259 s on 16 vCPUs (Intel Xeon).", "HSE06 Fermi sheets at 295 K, with their orbits in a magnetic field, in our DFT code (12 atoms): 82 s on 16 vCPUs (Intel Xeon).", "r²SCAN with spin–orbit coupling Fermi sheets at 295 K, with their orbits in a magnetic field, in our DFT code, in which at least one calculation stopped for want of memory: 255 s on 16 vCPUs (AMD EPYC).", "r²SCAN with spin–orbit coupling Fermi sheets at 295 K, with their orbits in a magnetic field, in our DFT code (12 atoms): 135 s on 16 vCPUs (Intel Xeon).", "r²SCAN Fermi sheets at 295 K, for the sum over their triangles, in our DFT code (12 atoms): 743 s on 16 vCPUs (Intel Xeon).", "PBEsol Fermi sheets at 295 K, for the sum over their triangles, in our DFT code (12 atoms): 59 s on 16 vCPUs (Intel Xeon).", "LAK Fermi sheets at 295 K, for the sum over their triangles, in our DFT code (12 atoms): 59 s on 16 vCPUs (Intel Xeon).", "HSE06 Fermi sheets at 295 K, for the sum over their triangles, in our DFT code (12 atoms): 98 s on 16 vCPUs (AMD EPYC).", "r²SCAN with spin–orbit coupling Fermi sheets at 295 K, for the sum over their triangles, in our DFT code (12 atoms): 143 s on 16 vCPUs (AMD EPYC)."]}